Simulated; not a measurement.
{"formula": "CaTeO3", "space_group": "Pnma", "property": "orbital make-up of the electronic states", "method": {"name": "r²SCAN, with Löwdin's projections of the states", "program": "our DFT code", "known_error": "In our tests on 61 crystals, our DFT code and VASP agreed within 0.05 eV on a centre and 1 point on a share nine times in ten, but another choice of orbitals often changes a share by 10 to 60% of itself, and typically moves a centre by 0.1 eV, or by 0.3 for an early metal's d and 0.7 for a metal's p."}, "notes": ["Our DFT code projects the states on free atoms' orbitals, made orthogonal by Löwdin's method, and our own script averages over energy, so counts and shares are approximate.", "A shell's centre is the mean energy of the middle 80% of its filled states, over all its element's atoms, and its marks are the means around their 10% and 90% points. Its count includes its share of the bonds, so a formally empty shell has one too.", "What a shell has below the lowest energy that is counted, as in the 2s bands of N, O and F, is left out, so its count can be short.", "Energies are from the valence-band top, and states are counted down to −12 eV, or −17 for Te 5s. A shell may have gaps between its marks, so its centre is a mean and needn't be a level. Weight in a distant band can pull a mark far out, and the centre too.", "The shares of the highest filled and the lowest empty state are means over any states that are degenerate with them. Those within 0.3 eV can differ, since a flatter band nearby can outweigh that state.", "The rest of the states lies in shells that aren't named, such as most elements' outer s, or in no orbital, as between the atoms. Most metals' empty p shells aren't projected on, so their neighbours' counts and shares take in part of that weight.", "The empty d shell of Ca is projected on for the shares, and not for the counts.", "The d shell of Ca is wide enough to take in part of the neighbours' states, so its weight in the filled states can be too high.", "These states are calculated without spin–orbit coupling, which would split Te 5p.", "The remaining notes are on the crystal's structure and ground state.", "The gap in r²SCAN is typically 20 to 30% too narrow, by our tests."], "caution": "The crystal's structure or ground state is in some doubt; see the notes after the results.", "structure": {"cell": {"a": 6.43, "b": 8.267, "c": 5.686}, "sites": [["Ca", "4a", 0, 0, 0], ["Te", "4c", 0.0006, 0.25, 0.4855], ["O", "4c", 0.0722, 0.25, 0.806], ["O", "8d", 0.1698, 0.0814, 0.3649]], "relaxed_in": "r²SCAN", "starting_structure": "a calculated one from the Alexandria database"}, "values": {"filled_shells": {"Te 5s": {"electrons_per_atom": 1.3, "centre_eV": -7.97, "lower_mark_eV": -9.8, "upper_mark_eV": -0.6}, "Te 5p": {"electrons_per_atom": 1.9, "centre_eV": -4.28, "lower_mark_eV": -5.2, "upper_mark_eV": -1.3}, "O 2p": {"electrons_per_atom": 5.1, "centre_eV": -2.6, "lower_mark_eV": -5.2, "upper_mark_eV": -1.0}}, "shares_within_0.3_eV_of_the_valence_band_top_percent": {"O 2p": 65, "Te 5s": 16, "Te 5p": 14, "Ca 3d": 2, "the rest": 3}, "shares_within_0.3_eV_of_the_conduction_band_bottom_percent": {"Te 5p": 48, "O 2p": 19, "Ca 3d": 13, "Te 5s": 1, "the rest": 19}, "shares_of_the_highest_filled_state_percent": {"O 2p": 68, "Te 5s": 16, "Te 5p": 12, "the rest": 4}, "shares_of_the_lowest_empty_state_percent": {"Te 5p": 51, "O 2p": 17, "Ca 3d": 10, "Te 5s": 1, "the rest": 21}}, "ground_state": {"method": "r²SCAN", "program": "our DFT code", "energy_above_hull_meV_per_atom": 31, "magnetic_order": "none"}, "notes_on_the_results": {"notes": ["The remaining notes are on the crystal's structure and ground state.", "The crystal lies 31 meV per atom above another structure of this formula, in space group P4_3."]}, "run_times": {"this_property": ["Our DFT code, r²SCAN single point with density of states, 2 runs (20 atoms, 60 k-points, 630-point k-mesh for the density of states): 22 to 37 s each on 16 vCPUs.", "Of these, the runs added for the analysis of the shells (methods run: r²SCAN) used 5.9 vCPU-minutes.", "Of these, the runs added for the analysis of the band edges (methods run: r²SCAN) used 9.9 vCPU-minutes.", "A calculation may also rest on runs that weren't added for it."]}}